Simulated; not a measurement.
{"series": "CH3N(CH3)CH2CHN(CH3)CH3* → CH3N(CH3)CH2CH* + N(CH3)2*, on the clean faces of conductors", "what_changes": "the face", "about": "These values are gathered from the members' own records, and the series may have further members that aren't given here. A pair of members is compared in the methods that have both. The methods disagree on it if two put it in opposite orders, each by more than any stated margin, and it's otherwise too close to tell if one is within that margin. Signs are counted likewise. A percentage is null where the mean size is within the margin. Agreement between methods doesn't show that they're right.", "quantities": [{"quantity": "the reaction's energy, in eV", "methods_and_checks": ["Plane-wave PAW DFT. rev-vdW-DF2 made the structures and vibrations, from starts that learned potentials proposed, and r²SCAN+rVV10, optB88-vdW and RPBE are single points on those structures. optB88-vdW is close kin to rev-vdW-DF2, so their agreement shows little, and RPBE has no dispersion, so it binds large fragments too weakly. A star marks what is adsorbed. Each fragment is alone in its cell on a clean face, where a film that grows is crowded and rough. Energies are electronic, with no zero-point energy unless they say so. Against 9 binding energies of H, O and small molecules on Ru, Rh and Ir, derived from measurements, the mean absolute error was 0.33 eV (29% of the mean size) in rev-vdW-DF2, 0.49 (43%) in r²SCAN+rVV10, 0.33 (29%) in optB88-vdW and 0.29 (25%) in RPBE. In rev-vdW-DF2, all of them were too strong. RPBE's error is mostly that of NH₃ and two alkanes, which it binds too weakly or not at all. In rev-vdW-DF2, 7 differences between them of over 0.2 eV (0.61 on average) were 25% off, and 100% had the right sign. So rev-vdW-DF2 missed our pass mark (0.2 eV and 25%, with differences under 50% off and 85% right in sign). Trends between faces are barely tested. No measured case had a halogen, a precursor or a large ligand, or was on Mo or a compound."], "members": [{"member": "CoSi₂(110)", "rev-vdW-DF2": -0.88, "r²SCAN+rVV10": -1.0, "optB88-vdW": -0.89, "RPBE": -0.96}, {"member": "CoSi₂(111)", "rev-vdW-DF2": -0.97, "r²SCAN+rVV10": -1.09, "optB88-vdW": -0.98, "RPBE": -1.07}, {"member": "NiAl(100)", "rev-vdW-DF2": -1.37, "r²SCAN+rVV10": -1.44, "optB88-vdW": -1.45, "RPBE": -1.55}, {"member": "NiSi(010)", "rev-vdW-DF2": -0.77, "r²SCAN+rVV10": -0.85, "optB88-vdW": -0.82, "RPBE": -1.04}], "agreement": {"margin": 0.05, "all methods but RPBE": {"on_each_member's_sign": {"agree": 4, "disagree": 0}, "on_each_pair's_order": {"agree": 6, "disagree": 0}}, "all methods": {"on_each_member's_sign": {"agree": 4, "disagree": 0}, "on_each_pair's_order": {"agree": 4, "disagree": 1, "too_close_to_tell": 1}}, "r²SCAN+rVV10 against rev-vdW-DF2": {"on_each_member's_sign": {"agree": 4, "disagree": 0}, "on_each_pair's_order": {"agree": 6, "disagree": 0}, "mean_difference": -0.0975, "mean_absolute_difference_as_percent_of_the_mean_size": 9.8, "mean_absolute_difference_in_changes_between_members_as_percent_of_their_mean_size": 10.1}, "optB88-vdW against rev-vdW-DF2": {"on_each_member's_sign": {"agree": 4, "disagree": 0}, "on_each_pair's_order": {"agree": 6, "disagree": 0}, "mean_difference": -0.0375, "mean_absolute_difference_as_percent_of_the_mean_size": 3.8, "mean_absolute_difference_in_changes_between_members_as_percent_of_their_mean_size": 13.2}, "RPBE against rev-vdW-DF2": {"on_each_member's_sign": {"agree": 4, "disagree": 0}, "on_each_pair's_order": {"agree": 4, "disagree": 1, "too_close_to_tell": 1}, "mean_difference": -0.158, "mean_absolute_difference_as_percent_of_the_mean_size": 15.8, "mean_absolute_difference_in_changes_between_members_as_percent_of_their_mean_size": 34.4}}}, {"quantity": "the barrier, as the rise from the reactants to the highest of them, the top and the products, in eV", "methods_and_checks": ["Plane-wave PAW DFT. rev-vdW-DF2 made the structures and vibrations, from starts that learned potentials proposed, and r²SCAN+rVV10, optB88-vdW and RPBE are single points on those structures. optB88-vdW is close kin to rev-vdW-DF2, so their agreement shows little, and RPBE has no dispersion, so it binds large fragments too weakly. A star marks what is adsorbed. Each fragment is alone in its cell on a clean face, where a film that grows is crowded and rough. Energies are electronic, with no zero-point energy unless they say so. Against 15 barriers of small molecules on Ru, Rh, Ir and NiAl, derived from measurements (three are those of functionals that match molecular beams, one of them RPBE), the mean absolute error was 0.41 eV (46% of the mean size) in rev-vdW-DF2, 0.50 (55%) in r²SCAN+rVV10, 0.35 (39%) in optB88-vdW and 0.16 (18%) in RPBE. On average rev-vdW-DF2 put the 7 from the gas 0.56 eV (77%) too low, the 5 splittings on the surface 0.29 eV (31%) too low and the 3 recombinations 0.28 eV (22%) too high. In rev-vdW-DF2, 29 differences between them of over 0.2 eV (0.87 on average) were 58% off, and 86% had the right sign. So rev-vdW-DF2 missed our pass mark (0.2 eV and 25%, with differences under 50% off and 85% right in sign). RPBE met it. Trends between faces are barely tested. No measured case had a halogen, a precursor or a large ligand, or was on Mo or a silicide."], "members": [{"member": "CoSi₂(110)", "rev-vdW-DF2": 0.93, "r²SCAN+rVV10": 0.99, "optB88-vdW": 0.88, "RPBE": 0.88}, {"member": "CoSi₂(111)", "rev-vdW-DF2": 0.61, "r²SCAN+rVV10": 0.68, "optB88-vdW": 0.56, "RPBE": 0.51}, {"member": "NiAl(100)", "rev-vdW-DF2": 0.8, "r²SCAN+rVV10": 0.89, "optB88-vdW": 0.72, "RPBE": 0.76}, {"member": "NiSi(010)", "rev-vdW-DF2": 0.75, "r²SCAN+rVV10": 0.8, "optB88-vdW": 0.69, "RPBE": 0.69}], "agreement": {"margin": 0.05, "all methods but RPBE": {"on_each_member's_sign": {"agree": 4, "disagree": 0}, "on_each_pair's_order": {"agree": 5, "disagree": 0, "too_close_to_tell": 1}}, "all methods": {"on_each_member's_sign": {"agree": 4, "disagree": 0}, "on_each_pair's_order": {"agree": 5, "disagree": 0, "too_close_to_tell": 1}}, "r²SCAN+rVV10 against rev-vdW-DF2": {"on_each_member's_sign": {"agree": 4, "disagree": 0}, "on_each_pair's_order": {"agree": 5, "disagree": 0, "too_close_to_tell": 1}, "mean_difference": 0.0675, "mean_absolute_difference_as_percent_of_the_mean_size": 8.7, "mean_absolute_difference_in_changes_between_members_as_percent_of_their_mean_size": 12.9}, "optB88-vdW against rev-vdW-DF2": {"on_each_member's_sign": {"agree": 4, "disagree": 0}, "on_each_pair's_order": {"agree": 5, "disagree": 0, "too_close_to_tell": 1}, "mean_difference": -0.06, "mean_absolute_difference_as_percent_of_the_mean_size": 7.8, "mean_absolute_difference_in_changes_between_members_as_percent_of_their_mean_size": 9.9}, "RPBE against rev-vdW-DF2": {"on_each_member's_sign": {"agree": 4, "disagree": 0}, "on_each_pair's_order": {"agree": 5, "disagree": 0, "too_close_to_tell": 1}, "mean_difference": -0.0625, "mean_absolute_difference_as_percent_of_the_mean_size": 8.1, "mean_absolute_difference_in_changes_between_members_as_percent_of_their_mean_size": 18.8}}}]}